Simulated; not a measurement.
{"formula": "Ca3Ce2HfN6", "space_group": "C2/m", "property": "band gap", "method": {"name": "HSE06, without phonons or spin–orbit coupling, but for the values that name the coupling", "program": "dft", "known_error": "In our three tests on gaps that end in an empty f level, HSE06 without spin–orbit coupling lay 0 to 1.1 eV above the measured optical gap."}, "notes": ["The change that spin–orbit coupling makes to the gap is from HSE06 made self-consistent with it.", "Coordinates of k are in the reciprocal axes of the conventional cell."], "values": {"band_gap_eV": 2.24, "gap_type": "direct", "valence_top_at": "zone-boundary point k = (0, 1, 0)", "conduction_bottom_at": "zone-boundary point k = (0, 1, 0)", "least_direct_gap_eV": 2.24, "band_gap_with_spin_orbit_eV": 2.21, "least_direct_gap_with_spin_orbit_eV": 2.21}, "structure": {"cell": {"a": 6.009, "b": 10.416, "c": 5.995, "beta": 109.49}, "sites": [["Ca", "2a", 0, 0, 0], ["Ca", "4g", 0, 0.3374, 0], ["Ce", "4h", 0, 0.167, 0.5], ["Hf", "2d", 0, 0.5, 0.5], ["N", "4i", 0.2556, 0, 0.717], ["N", "8j", 0.2309, 0.3419, 0.7191]], "relaxed_in": "r²SCAN", "starting_structure": "a calculated one from the Alexandria database"}, "ground_state": {"method": "r²SCAN", "program": "dft", "energy_above_hull_meV_per_atom": 16, "band_gap_eV": 1.58, "band_gap_with_spin_orbit_eV": 1.53, "magnetic_order": "none"}, "run_times": {"this_property": ["HSE06 single point with band energies, 2 runs (12 atoms): 56 s (3×3×3 k-mesh, bands at 2 k-points) and 93 s (4×4×4 k-mesh, bands at 3 k-points) on 16 vCPUs (Intel Xeon).", "HSE06+SOC single point with band energies (12 atoms, 3×3×3 k-mesh, bands at 2 k-points): 3.9 min on 16 vCPUs (Intel Xeon).", "Together these used 1.7 vCPU-hours."]}}